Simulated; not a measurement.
{"formula": "NOBr", "space_group": "P2_1/c", "property": "relaxed structure and formation energy", "method": {"name": "r²SCAN+rVV10", "program": "dft", "known_error": "On crystals of molecules or chains in our tests, it missed measured formation enthalpies by 0.07 eV per atom and volumes by 3% on average. Its competing phases and elements may have used any of our builds. Put on one zero, their energies agreed within 0.13 meV per atom in nine of ten, but about one magnetic run in fifty ended in another state."}, "notes": ["The hull is built from a list of measured and predicted phases of these elements, in the same method. Most of those were relaxed by a learned potential and then loosely by DFT, which in a few left the potential's cell as it was.", "The cohesive energy is relative to free atoms, and not to free molecules."], "caution": "Some of these results are doubtful; see the notes after them.", "structure": {"cell": {"a": 6.174, "b": 4.419, "c": 9.595, "beta": 113.43}, "sites": [["N", "4e", 0.1979, 0.083, 0.4247], ["Br", "4e", 0.2156, 0.7568, 0.6756], ["O", "4e", 0.3246, 0.2245, 0.9556]], "relaxed_in": "r²SCAN+rVV10", "before_relaxation": {"source": "a calculated one from the Materials Project", "space_group": "P2_1/c", "cell": {"a": 6.778, "b": 5.667, "c": 8.065, "beta": 113.91}, "sites": [["N", "4e", 0.1833, 0.1526, 0.371], ["Br", "4e", 0.2516, 0.6573, 0.7065], ["O", "4e", 0.2872, 0.1835, 0.8832]]}}, "values": {"formation_energy_eV_per_atom": 0.053, "energy_above_hull_meV_per_atom": 177, "cohesive_energy_eV_per_atom": 2.99, "band_gap_eV": 1.58, "gap_is_direct": false, "least_direct_gap_eV": 1.66, "density_g_per_cm3": 3.04, "volume_Å3_per_atom": 20.01, "magnetic_order": "none", "dimensions_of_bonding": 0, "is_polar": false, "nearest_neighbours_Å": {"N–O": 1.11, "N–Br": 2.45}, "neighbours": {"N": "1 O at 1.11 Å and 1 Br at 2.45 Å (O–N–Br 113°)", "Br": "1 N at 2.45 Å", "O": "1 N at 1.11 Å"}, "lowest_mixture_of_other_formulas": [{"formula": "N2O4", "space_group": "Im-3", "share_of_atoms": 0.5, "formation_energy_eV_per_atom": -0.233, "structure_is_from": "the Materials Project"}, {"formula": "Br2", "share_of_atoms": 0.333}, {"formula": "N2", "space_group": "P4_2/mnm", "share_of_atoms": 0.167, "formation_energy_eV_per_atom": -0.047, "structure_is_from": "the Materials Project"}], "energy_above_that_mixture_meV_per_atom": 177}, "notes_on_the_results": {"notes": ["DFT reaches this structure both by itself and after a learned potential has taken the relaxation's first steps. No distortion of lower symmetry was looked for, except any that an order of spins or orbitals brings, so the crystal may be unstable against one.", "The crystal's relaxation moved far from the starting structure.", "The strongest bonds, judged by their lengths, form separate NOBr groups, and the shortest contact between those is N–Br at 2.77 Å.", "The formation energy is relative to N₂ molecules, solid Br₂ and O₂ molecules.", "Another structure of this formula, one from the Materials Project in space group P2_1/c too, made of separate N₂O₂Br₂ molecules, lies 15 meV per atom above the crystal.", "No moments survive from a start with parallel spins.", "The band gap is indirect, from a point near k = (0, 0.25, 0) to a point near k = (0.5, 0.38, 0). The least direct gap lies at a point near k = (0.25, 0, 0). Here k is in the reciprocal axes of the conventional cell.", "In our tests on crystals of molecules, so narrow a gap in r²SCAN+rVV10 was typically 25 to 40% narrower than HSE06's, which may itself be too narrow."]}, "run_times": {"relaxation_and_ground_state": ["The learned potential PET-MAD, first guess at the structure, which DFT may not use (12 atoms): 15 s on 4 vCPUs (Intel Xeon).", "r²SCAN+rVV10 single point, 2 runs (12 atoms, 36 k-points, spin-polarised): 10 to 11 s each on 4 vCPUs (Intel Xeon).", "r²SCAN+rVV10 relaxation, 3 runs (12 atoms): from 8 s (168 k-points, 2 steps) to 12 s (36 k-points, 10 steps) on 16 vCPUs (Intel Xeon), summing to 29 s.", "r²SCAN+rVV10 relaxation (12 atoms, 24 k-points, 12 steps): 23 s on 4 vCPUs (Intel Xeon).", "r²SCAN+rVV10 single point with band energies, 2 runs (12 atoms, 36 k-points): 5 s (bands at 63 k-points) and 10 s (bands at 110 k-points) on 16 vCPUs (Intel Xeon).", "r²SCAN+rVV10 single point with band energies (12 atoms, 36 k-points, bands at 10 k-points): 8 s on 4 vCPUs (Intel Xeon).", "Together these used 16 vCPU-minutes."]}}